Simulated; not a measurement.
{"formula": "Cu2Fe2Br7", "space_group": "C2/c", "property": "orbital make-up of the electronic states", "method": {"name": "r²SCAN+U+rVV10 (U = 2.5 eV on Fe), with Löwdin's projections of the states", "program": "our DFT code", "known_error": "In our tests on eleven compounds of Cr to Ni, VASP's U, which acts on other orbitals than our DFT code's, gave the d states 1 to 9 points more of the valence edge, in one made the lowest empty state another band's, and moved the d states' centre up by up to 0.4 eV and the anion's p down by up to 0.6 in the five where those were compared, while another choice of orbitals often changes a share by 10 to 60% of itself."}, "notes": ["Our DFT code projects the states on free atoms' orbitals, made orthogonal by Löwdin's method, and our own script averages over energy, so counts and shares are approximate.", "A shell's centre is the mean energy of the middle 80% of its filled states, over all its element's atoms, and its marks are the means around their 10% and 90% points. Its count includes its share of the bonds, so a formally empty shell has one too.", "Energies are from the valence-band top, and states are counted down to −12 eV, or −17 for Br 4p. A shell may have gaps between its marks, so its centre is a mean and needn't be a level. Weight in a distant band can pull a mark far out, and the centre too.", "The U lowers the filled states of the shell that it acts on and raises the empty ones, so these figures depend on its size.", "The shares of the highest filled and the lowest empty state are means over any states that are degenerate with them. Those within 0.3 eV can differ, since a flatter band nearby can outweigh that state.", "The rest of the states lies in shells that aren't named, such as most elements' outer s, or in no orbital, as between the atoms. Most metals' empty p shells aren't projected on, so their neighbours' counts and shares take in part of that weight.", "These states are calculated without spin–orbit coupling, which would split Br 4p.", "The remaining notes are on the crystal's structure and ground state.", "r²SCAN binds monovalent Cu in halides too weakly against divalent Cu and the metal, by 0.3 to 0.5 eV for each Cu atom in our tests against measurement. So it makes the real CuCl, CuBr and CuI unstable, and halides with less Cu too stable.", "In our tests on five chlorides and bromides, the gap in r²SCAN with a U was up to 1.5 eV too narrow.", "r²SCAN+U+rVV10 can choose the wrong magnetic order, or give one to a crystal that really has none."], "caution": "The crystal's structure or ground state is in some doubt; see the notes after the results.", "values": {"filled_shells": {"Cu 3d": {"electrons_per_atom": 9.7, "centre_eV": -1.46, "lower_mark_eV": -3.3, "upper_mark_eV": -0.4}, "Fe 3d": {"electrons_per_atom": 6.2, "centre_eV": -4.29, "lower_mark_eV": -5.8, "upper_mark_eV": -0.9}, "Br 4p": {"electrons_per_atom": 5.5, "centre_eV": -2.72, "lower_mark_eV": -4.6, "upper_mark_eV": -0.8}}, "shares_within_0.3_eV_of_the_valence_band_top_percent": {"Cu 3d": 55, "Br 4p": 39, "Fe 3d": 4, "the rest": 2}, "shares_within_0.3_eV_of_the_conduction_band_bottom_percent": {"Cu 3d": 45, "Br 4p": 39, "Fe 3d": 15, "the rest": 2}, "shares_of_the_highest_filled_state_percent": {"Cu 3d": 51, "Br 4p": 42, "Fe 3d": 5, "the rest": 2}, "shares_of_the_lowest_empty_state_percent": {"Cu 3d": 53, "Br 4p": 34, "Fe 3d": 12, "the rest": 1}}, "structure": {"cell": {"a": 9.658, "b": 10.739, "c": 12.989, "beta": 108.08}, "sites": [["Cu", "8f", 0.0583, 0.1551, 0.1652], ["Fe", "8f", 0.1927, 0.4783, 0.2047], ["Br", "4e", 0, 0.5974, 0.25], ["Br", "8f", 0.1122, 0.3243, 0.064], ["Br", "8f", 0.1048, 0.0587, 0.6329], ["Br", "8f", 0.2001, 0.163, 0.3653]], "relaxed_in": "r²SCAN+U+rVV10 (U = 2.5 eV on Fe)", "starting_structure": "a calculated one from the Alexandria database"}, "ground_state": {"method": "r²SCAN+U+rVV10", "program": "our DFT code", "energy_above_hull_meV_per_atom": 104, "magnetic_order": "antiferromagnetic"}, "notes_on_the_results": {"notes": ["The remaining notes are on the crystal's structure and ground state.", "The crystal's relaxation moved far from the starting structure.", "The electrons with a U may settle in several states, and this is the lowest that a search found in this cell."]}, "run_times": {"this_property": ["Our DFT code, r²SCAN+U+rVV10 single point with density of states (22 atoms, 75 k-points, 320-point k-mesh for the density of states, spin-polarised): 8.2 min on 16 vCPUs (Intel Xeon)."]}}